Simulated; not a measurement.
{"material": "amorphous Ti₀.₈Sc₀.₂O₁.₃₈N₀.₃₅ on GaN", "family": "amorphous insulators on GaN and silicon carbide", "design": {"channel": "GaN", "host": "Ti", "guest": "Sc", "share": 0.2, "nitrogen": 0.2}, "what": "one cell of amorphous Ti₀.₈Sc₀.₂O₁.₃₈N₀.₃₅", "formula": "Sc8Ti32N14O55", "method": "Quenched from the melt with the learned potential PET-MAD, which also gave the vibrations, and relaxed with its cell in r²SCAN (our DFT code). The gap with vibrations is from one snapshot, so its difference from the gap at rest is noisy. A gap is at Γ. It passes over one filled level for every 20 anions, and up to as many empty ones that are spread over fewer than ten atoms. The optical permittivity is from r²SCAN in VASP.", "check_against_measurements": {"summary": "Barriers for holes were compared with 18 photoemission values from three groups, mostly of simple oxides on GaN. A change of insulator within one group's values was 0.63 eV off, against 1.03 eV for predicting no change, but among the metal oxides alone it was hardly better than predicting no change. Barriers for electrons failed the same check (1.6 eV off, no better than no change), and oxynitrides, the interface's own dipole and the other properties are unchecked.", "properties": {"barrier for holes": {"bar": "missed, with an error in a change of 0.63 eV, where 0.5 was allowed and predicting no change gives 1.03", "least_change_taken_as_resolved": "0.65 eV"}}, "failed": {"barrier for electrons": "an error in a change of 1.63 eV, against a bar of 0.50 and 1.60 for predicting no change"}}, "known_limit": "Against 12 measured cases on GaN and SiC, ten of this method's conduction edges were within about 0.8 eV, as often high as low. MgO's was about 3 eV too low, and that of an oxide of Al and Ti 1.5 eV too high. So a change in the barrier for electrons between insulators was no better than predicting none.", "caveats": ["By our own rule, a cell is partly crystallised if its cations' strongest Bragg peak is over half a perfect crystal's. Glassy ones have 0.15 to 0.4 of it, and some lie between.", "The hybrid's gaps of these glasses can miss those of real films by about 2 eV either way. Silica's is 9.9 eV against a measured 8.9 (Afanas'ev and Stesmans, 2000), and MgO's barriers on GaN are 2.3 eV for holes and 0.1 for electrons, against a measured 1.2 and 2.8 (Supardan and colleagues, 2019)."], "quench_ps": 14.4, "partly_crystallised": false, "gap_ev": {"r2scan": 2.8, "hse06": 3.793, "dielectric_dependent_pbe0": 3.95, "dielectric_dependent_pbe0_with_vibrations": 3.678}, "cations": {"Sc": {"anions_around": 6.125, "median_bond_angstrom": 2.17}, "Ti": {"anions_around": 5.344, "median_bond_angstrom": 1.939}}, "largest_force_left_ev_angstrom": 0.022, "structure_from_learned_potential": {"lattice_angstrom": [[11.064, 0.0, 0.0], [0.0, 11.064, 0.0], [0.0, 0.0, 11.064]], "sites_fractional": [["Ti", 0.1495, 0.2528, 0.5017], ["O", 0.7008, 0.8142, 0.597], ["N", 0.0872, 0.1868, 0.3648], ["Ti", 0.8409, 0.2963, 0.1222], ["Ti", 0.2993, 0.7464, 0.5072], ["Ti", 0.8903, 0.6438, 0.0805], ["O", 0.8333, 0.9871, 0.9306], ["Ti", 0.3939, 0.0141, 0.3393], ["Ti", 0.618, 0.8237, 0.1819], ["O", 0.2611, 0.7711, 0.1281], ["Sc", 0.2083, 0.2508, 0.226], ["N", 0.5919, 0.5072, 0.018], ["O", 0.2477, 0.1178, 0.876], ["Ti", 0.0158, 0.7341, 0.3803], ["Ti", 0.5086, 0.6347, 0.9265], ["Ti", 0.9031, 0.3367, 0.6357], ["Ti", 0.8488, 0.9443, 0.5163], ["O", 0.8139, 0.4837, 0.1072], ["Ti", 0.633, 0.9847, 0.9506], ["O", 0.4697, 0.2788, 0.9251], ["O", 0.6754, 0.4391, 0.2939], ["O", 0.7718, 0.3114, 0.9605], ["O", 0.3243, 0.6332, 0.3869], ["Ti", 0.4063, 0.1365, 0.8741], ["O", 0.9901, 0.6276, 0.2551], ["O", 0.1062, 0.846, 0.3025], ["Sc", 0.3839, 0.698, 0.2325], ["O", 0.7565, 0.204, 0.2333], ["O", 0.9279, 0.8144, 0.0913], ["N", 0.5065, 0.7626, 0.0498], ["N", 0.8234, 0.6368, 0.9192], ["O", 0.9476, 0.3341, 0.2456], ["O", 0.1319, 0.7013, 0.5124], ["O", 0.2699, 0.83, 0.9112], ["Ti", 0.9225, 0.9901, 0.0902], ["O", 0.4399, 0.5281, 0.1924], ["O", 0.6912, 0.5889, 0.5036], ["N", 0.4862, 0.4333, 0.444], ["O", 0.2585, 0.0646, 0.2706], ["Ti", 0.373, 0.5455, 0.735], ["O", 0.0328, 0.8082, 0.8587], ["O", 0.1705, 0.9309, 0.6833], ["N", 0.6891, 0.9665, 0.1246], ["Ti", 0.1045, 0.1364, 0.9676], ["Ti", 0.7383, 0.4795, 0.9304], ["O", 0.1914, 0.4368, 0.2846], ["N", 0.8602, 0.7861, 0.4387], ["Ti", 0.6543, 0.4255, 0.4585], ["O", 0.6802, 0.4494, 0.7841], ["Sc", 0.8925, 0.2036, 0.381], ["O", 0.3107, 0.716, 0.6684], ["O", 0.4242, 0.1087, 0.4887], ["Sc", 0.42, 0.4075, 0.0397], ["O", 0.8881, 0.9659, 0.6821], ["O", 0.0669, 0.3994, 0.5096], ["Ti", 0.6799, 0.0571, 0.2796], ["N", 0.0099, 0.9867, 0.4893], ["O", 0.3775, 0.3168, 0.2057], ["O", 0.9009, 0.7041, 0.7009], ["O", 0.2049, 0.1352, 0.6124], ["N", 0.3717, 0.5398, 0.9049], ["O", 0.5678, 0.6786, 0.2985], ["Ti", 0.5542, 0.8069, 0.697], ["O", 0.5285, 0.1026, 0.2846], ["O", 0.0392, 0.6144, 0.0036], ["O", 0.8233, 0.3533, 0.4864], ["O", 0.167, 0.2577, 0.0571], ["O", 0.4897, 0.7615, 0.5221], ["Ti", 0.4436, 0.3072, 0.5502], ["Ti", 0.8356, 0.665, 0.5563], ["Ti", 0.0792, 0.0102, 0.3332], ["Ti", 0.0971, 0.5428, 0.613], ["N", 0.5166, 0.6554, 0.7582], ["O", 0.8041, 0.2496, 0.7331], ["Sc", 0.0217, 0.4667, 0.3364], ["Ti", 0.6261, 0.7518, 0.4431], ["O", 0.9297, 0.0321, 0.258], ["Sc", 0.1075, 0.7997, 0.0369], ["O", 0.4388, 0.1593, 0.7097], ["Ti", 0.3804, 0.8723, 0.0428], ["O", 0.2999, 0.3029, 0.4424], ["O", 0.4389, 0.9242, 0.7007], ["O", 0.3151, 0.9117, 0.4687], ["Sc", 0.6104, 0.2875, 0.7597], ["Ti", 0.9789, 0.6057, 0.8351], ["O", 0.9545, 0.5798, 0.4829], ["Ti", 0.3492, 0.036, 0.6133], ["O", 0.4488, 0.3978, 0.694], ["N", 0.9268, 0.1722, 0.0371], ["O", 0.7319, 0.6962, 0.1577], ["O", 0.0053, 0.1291, 0.8156], ["O", 0.6541, 0.8607, 0.8335], ["O", 0.7693, 0.0713, 0.4372], ["O", 0.2466, 0.4868, 0.6249], ["Ti", 0.186, 0.7961, 0.7765], ["O", 0.6108, 0.2875, 0.566], ["O", 0.9884, 0.2003, 0.5846], ["O", 0.4389, 0.8851, 0.2288], ["Ti", 0.6368, 0.5525, 0.1832], ["Ti", 0.359, 0.4372, 0.3233], ["Sc", 0.8447, 0.8392, 0.8157], ["N", 0.9696, 0.4692, 0.7277], ["N", 0.4645, 0.0072, 0.9754], ["O", 0.6459, 0.8909, 0.3467], ["Ti", 0.0467, 0.0477, 0.6591], ["O", 0.6603, 0.1245, 0.8664], ["N", 0.0862, 0.9921, 0.0556], ["O", 0.1334, 0.6314, 0.7623], ["Ti", 0.8422, 0.1586, 0.8834]]}, "structure_after_r2scan": {"lattice_angstrom": [[11.197, -0.116, -0.135], [-0.116, 11.277, -0.095], [-0.135, -0.095, 10.893]], "sites_fractional": [["Ti", 0.1463, 0.2553, 0.5033], ["O", 0.7018, 0.8058, 0.5897], ["N", 0.0863, 0.1838, 0.3627], ["Ti", 0.8383, 0.288, 0.1306], ["Ti", 0.3039, 0.7441, 0.508], ["Ti", 0.8992, 0.6516, 0.0815], ["O", 0.8335, 0.9932, 0.928], ["Ti", 0.3926, 0.0089, 0.3409], ["Ti", 0.6232, 0.8178, 0.1761], ["O", 0.261, 0.7864, 0.1274], ["Sc", 0.2184, 0.2479, 0.2358], ["N", 0.5927, 0.5077, 0.0354], ["O", 0.2438, 0.1083, 0.894], ["Ti", 0.021, 0.7351, 0.3798], ["Ti", 0.5163, 0.6296, 0.9278], ["Ti", 0.9017, 0.333, 0.6365], ["Ti", 0.8567, 0.9425, 0.5106], ["O", 0.8166, 0.4913, 0.124], ["Ti", 0.6376, 0.9862, 0.9466], ["O", 0.47, 0.277, 0.9332], ["O", 0.6648, 0.425, 0.2932], ["O", 0.7852, 0.317, 0.9653], ["O", 0.3241, 0.6324, 0.384], ["Ti", 0.4009, 0.1358, 0.8893], ["O", 0.9938, 0.6288, 0.2507], ["O", 0.1019, 0.8504, 0.302], ["Sc", 0.3808, 0.7039, 0.2288], ["O", 0.7541, 0.1946, 0.2359], ["O", 0.9283, 0.8186, 0.0783], ["N", 0.5048, 0.7624, 0.0426], ["N", 0.8246, 0.6178, 0.9228], ["O", 0.9388, 0.3315, 0.2579], ["O", 0.1371, 0.7007, 0.5068], ["O", 0.2707, 0.8335, 0.9081], ["Ti", 0.9173, 0.9921, 0.0924], ["O", 0.3909, 0.5376, 0.1778], ["O", 0.6952, 0.5863, 0.4917], ["N", 0.4806, 0.4379, 0.4449], ["O", 0.2607, 0.0633, 0.2699], ["Ti", 0.3818, 0.5427, 0.7298], ["O", 0.0392, 0.8354, 0.8495], ["O", 0.1872, 0.9386, 0.6754], ["N", 0.6905, 0.9617, 0.1218], ["Ti", 0.1012, 0.1377, 0.9764], ["Ti", 0.7347, 0.4725, 0.9382], ["O", 0.1846, 0.4313, 0.285], ["N", 0.8702, 0.7851, 0.4385], ["Ti", 0.6491, 0.4213, 0.4572], ["O", 0.6607, 0.4405, 0.7965], ["Sc", 0.8934, 0.1995, 0.3885], ["O", 0.3113, 0.7175, 0.6722], ["O", 0.4107, 0.109, 0.491], ["Sc", 0.42, 0.4098, 0.0455], ["O", 0.8921, 0.967, 0.6769], ["O", 0.0624, 0.3982, 0.5071], ["Ti", 0.68, 0.0491, 0.2831], ["N", 0.0153, 0.9921, 0.4887], ["O", 0.3798, 0.3244, 0.2091], ["O", 0.8866, 0.7002, 0.7088], ["O", 0.2023, 0.1427, 0.6172], ["N", 0.3796, 0.5369, 0.8996], ["O", 0.5692, 0.6703, 0.2853], ["Ti", 0.5602, 0.804, 0.6925], ["O", 0.5321, 0.0937, 0.2956], ["O", 0.0428, 0.6316, 0.9968], ["O", 0.8158, 0.3496, 0.4915], ["O", 0.1617, 0.2588, 0.0658], ["O", 0.4908, 0.7498, 0.5185], ["Ti", 0.4374, 0.311, 0.5423], ["Ti", 0.8365, 0.6659, 0.5521], ["Ti", 0.0789, 0.013, 0.3197], ["Ti", 0.0956, 0.5433, 0.6116], ["N", 0.521, 0.6545, 0.758], ["O", 0.8013, 0.2549, 0.7356], ["Sc", 0.0218, 0.4692, 0.3336], ["Ti", 0.6233, 0.7431, 0.4372], ["O", 0.9213, 0.0263, 0.2628], ["Sc", 0.1096, 0.8138, 0.0312], ["O", 0.4348, 0.1459, 0.724], ["Ti", 0.3863, 0.8732, 0.0411], ["O", 0.292, 0.3034, 0.4402], ["O", 0.4509, 0.9207, 0.685], ["O", 0.3214, 0.9028, 0.4611], ["Sc", 0.6015, 0.2776, 0.7597], ["Ti", 0.9717, 0.6016, 0.8312], ["O", 0.9557, 0.5808, 0.4832], ["Ti", 0.3485, 0.0329, 0.6197], ["O", 0.4387, 0.3874, 0.6938], ["N", 0.9224, 0.1695, 0.0454], ["O", 0.7429, 0.7034, 0.1567], ["O", 0.0041, 0.1344, 0.8193], ["O", 0.6619, 0.862, 0.8292], ["O", 0.7718, 0.0677, 0.4404], ["O", 0.2436, 0.4948, 0.628], ["Ti", 0.1865, 0.8037, 0.7693], ["O", 0.6008, 0.2859, 0.5632], ["O", 0.986, 0.2013, 0.5832], ["O", 0.4458, 0.8857, 0.2245], ["Ti", 0.6691, 0.5493, 0.186], ["Ti", 0.3501, 0.4535, 0.3184], ["Sc", 0.8555, 0.852, 0.8108], ["N", 0.9736, 0.4666, 0.7279], ["N", 0.4716, 0.0059, 0.9715], ["O", 0.652, 0.8815, 0.3445], ["Ti", 0.0559, 0.0513, 0.6533], ["O", 0.6664, 0.1286, 0.87], ["N", 0.0818, 0.0002, 0.0753], ["O", 0.1147, 0.6481, 0.7507], ["Ti", 0.8443, 0.1623, 0.8834]]}, "run_times": ["r²SCAN and HSE06 on the channel's crystal in our DFT code (4 atoms): 11 s on 16 vCPUs (Intel Xeon).", "melt, quench and vibrations of the glass with PET-MAD, 6 runs (109 atoms): 1,769 to 2,134 s each on 4 vCPUs (AMD EPYC).", "r²SCAN relaxation of the glass in our DFT code, 6 runs (109 atoms): 274 to 706 s each on 16 vCPUs (Intel Xeon).", "levels of the glass in our DFT code, once with HSE06 and twice with dielectric-dependent PBE0, 6 runs (109 atoms): 483 to 839 s each on 16 vCPUs (Intel Xeon).", "melt and quench of the insulator on the channel with PET-MAD, 10 runs (288 atoms): 1,456 to 1,763 s each on 16 vCPUs (AMD EPYC).", "r²SCAN relaxation of the stack in our DFT code, 10 runs (378 atoms): 336 to 962 s each on 16 vCPUs (AMD EPYC, Intel Xeon)."]}